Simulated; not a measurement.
{"material": "amorphous Lu₀.₆Ta₀.₄O₁.₁₆N₀.₅ on GaN", "family": "amorphous insulators on GaN and silicon carbide", "design": {"channel": "GaN", "host": "Lu", "guest": "Ta", "share": 0.4, "nitrogen": 0.3}, "what": "band alignment of amorphous Lu₀.₆Ta₀.₄O₁.₁₆N₀.₅ on GaN(0001)", "method": "The line-up is the mean of 10 stacks in r²SCAN, and the insulator's edges are the median of 6 vibrating cells in dielectric-dependent PBE0. All were quenched with the learned potential PET-MAD. The channel's edges are HSE06's, with spin–orbit coupling. The code is our DFT code, but for the channel's lattice and spin–orbit shift and the permittivity, which are VASP's. The interfaces are abrupt, with no interlayer. A stack has a gap if r²SCAN gives it over 0.3 eV at its one k-point. The others are averaged in, and the barriers are unsound if they are the majority. The optical permittivity is from r²SCAN in VASP.", "check_against_measurements": {"summary": "Barriers for holes were compared with 18 photoemission values from three groups, mostly of simple oxides on GaN. A change of insulator within one group's values was 0.63 eV off, against 1.03 eV for predicting no change, but among the metal oxides alone it was hardly better than predicting no change. Barriers for electrons failed the same check (1.6 eV off, no better than no change), and oxynitrides, the interface's own dipole and the other properties are unchecked.", "properties": {"barrier for holes": {"bar": "missed, with an error in a change of 0.63 eV, where 0.5 was allowed and predicting no change gives 1.03", "least_change_taken_as_resolved": "0.65 eV"}}, "failed": {"barrier for electrons": "an error in a change of 1.63 eV, against a bar of 0.50 and 1.60 for predicting no change"}}, "known_limit": "Against 12 measured cases on GaN and SiC, ten of this method's conduction edges were within about 0.8 eV, as often high as low. MgO's was about 3 eV too low, and that of an oxide of Al and Ti 1.5 eV too high. So a change in the barrier for electrons between insulators was no better than predicting none.", "caveats": ["By our own rule, a cell is partly crystallised if its cations' strongest Bragg peak is over half a perfect crystal's. Glassy ones have 0.15 to 0.4 of it, and some lie between.", "The hybrid's gaps of these glasses can miss those of real films by about 2 eV either way. Silica's is 9.9 eV against a measured 8.9 (Afanas'ev and Stesmans, 2000), and MgO's barriers on GaN are 2.3 eV for holes and 0.1 for electrons, against a measured 1.2 and 2.8 (Supardan and colleagues, 2019)."], "percent_of_stacks_with_a_gap": 100.0, "channel_gap_ev": 3.154, "values": {"electron_barrier_ev": 0.881, "hole_barrier_ev": 0.073, "insulator_gap_ev": 4.109, "density_g_cm3": 9.192, "optical_permittivity": 4.696}, "standard_errors_of_sampling": {"electron_barrier_ev": 0.105, "hole_barrier_ev": 0.114, "insulator_gap_ev": 0.08, "density_g_cm3": 0.024, "optical_permittivity": 0.065}, "partly_crystallised_but_counted_with_the_rest": {"stacks": "0 of 10", "cells_of_the_glass": "0 of 6"}, "definitions": "The barrier for holes is the channel's valence edge less the insulator's, and that for electrons is the insulator's conduction edge less the channel's. By our own rule, the glass's valence edge passes over one filled level for every 20 anions, which in oxides usually puts it 0.2 to 0.7 eV under the highest, and with nitrogen can put it further. Its conduction edge passes over up to as many empty levels that are spread over fewer than ten atoms.", "run_times": ["r²SCAN and HSE06 on the channel's crystal in our DFT code (4 atoms): 11 s on 16 vCPUs (Intel Xeon).", "melt, quench and vibrations of the glass with PET-MAD, 6 runs (106 atoms): 2,332 to 2,651 s each on 4 vCPUs (AMD EPYC).", "r²SCAN relaxation of the glass in our DFT code, 6 runs (106 atoms): 667 to 1,831 s each on 16 vCPUs (AMD EPYC, Intel Xeon).", "levels of the glass in our DFT code, once with HSE06 and twice with dielectric-dependent PBE0, 6 runs (106 atoms): 679 to 991 s each on 16 vCPUs (Intel Xeon).", "melt and quench of the insulator on the channel with PET-MAD, 10 runs (282 atoms): 724 to 1,543 s each on 16 vCPUs (AMD EPYC, Intel Xeon).", "r²SCAN relaxation of the stack in our DFT code, 10 runs (372 atoms): 419 to 1,287 s each on 16 vCPUs (Intel Xeon)."]}